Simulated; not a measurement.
{"formula": "Cs2CdSn3Se8", "space_group": "P2_12_12_1", "property": "point defect", "of": {"defect": "Co on Sn's site", "site": ["Sn", "4a", 0.2341, 0.4258, 0.9847]}, "method": {"name": "HSE06 supercell at one k-point, with the atoms held where r²SCAN+rVV10 left them after a search in PBEsol, and corrected for its size", "program": "VASP 6.6.1, with our DFT code for the band gap and the permittivities, and pydefect 0.10.1 for the correction", "known_error": "Twelve levels of V to Ni in five semiconductors, none an oxide or halide, lay 0.2 eV too near the valence band on average and up to 0.75."}, "notes": ["Charges from +1 to −3 were calculated, in a supercell of 112 atoms whose images lie 15.0 Å apart. There, at one mean-value k-point, away from Γ, VASP relaxed 30 defect structures with PBEsol, and then, with r²SCAN+rVV10, the best at each charge that the defect held. A relaxation stops, often at its first step in the second functional, once it is predicted to gain under 4 meV more in the first or 8 meV in the second, and that gain is counted. One that runs out of steps may have up to 50 meV left. The size correction (after Kumagai and Oba) uses a static permittivity taken as 7.8 to 11.7 by axis. In our DFT code's perturbation theory with r²SCAN a polar vibration is too near zero in frequency to fix the permittivity, and that vibration is taken as real and very soft. Of three sites it is on the one that is lowest at a charge of −1, by 0.03 and 0.17 eV in PBEsol. Its other charges were started only there, and on another site its levels may differ.", "Where Co has a partly filled d or f shell, its levels are less sure, since its structures and spins come from semilocal functionals, and a hybrid too can misplace such a shell.", "Only the nearest neighbours are listed, so longer bonds may be left out.", "The remaining notes are on the crystal's structure and ground state.", "The gap in r²SCAN+rVV10 is typically 20 to 30% too narrow, by our tests."], "caution": "Some of these results are doubtful; see the notes after them.", "values": {"host_band_gap_eV": 2.02, "stable_charges": [0, -1, -2], "transition_levels": [{"charges": "0/-1", "above_valence_band_eV": 0.6, "below_conduction_band_eV": 1.42}, {"charges": "-1/-2", "above_valence_band_eV": 1.36, "below_conduction_band_eV": 0.65}]}, "structure": {"cell": {"a": 7.962, "b": 12.67, "c": 18.559}, "sites": [["Cs", "4a", 0.2442, 0.1844, 0.1565], ["Cs", "4a", 0.249, 0.8787, 0.0499], ["Cd", "4a", 0.0169, 0.9978, 0.3461], ["Sn", "4a", 0.0077, 0.479, 0.6535], ["Sn", "4a", 0.2341, 0.4258, 0.9847], ["Sn", "4a", 0.2393, 0.4433, 0.3231], ["Se", "4a", 0.0088, 0.1163, 0.9499], ["Se", "4a", 0.0151, 0.107, 0.7376], ["Se", "4a", 0.0253, 0.8751, 0.2298], ["Se", "4a", 0.0337, 0.8682, 0.4587], ["Se", "4a", 0.2358, 0.6323, 0.1588], ["Se", "4a", 0.2352, 0.6239, 0.9542], ["Se", "4a", 0.2411, 0.8596, 0.8506], ["Se", "4a", 0.2411, 0.6418, 0.3546]], "relaxed_in": "r²SCAN+rVV10", "starting_structure": "a measured one from the Crystallography Open Database"}, "ground_state": {"method": "r²SCAN+rVV10", "program": "our DFT code", "energy_above_hull_meV_per_atom": 0, "magnetic_order": "none"}, "notes_on_the_results": {"notes": ["VASP then ran HSE06 on four of the defect's structures and on the perfect cell, with the atoms held. Those are the states that were stable in r²SCAN or might become so, with any other spin that lay lowest in PBEsol but that neither of the two could hold, and the hybrid hasn't tested any other charge. The valence-band top is the perfect cell's highest level, moved by r²SCAN's step from its k-point to the true top, and the gap of 2.0 eV is HSE06's by our DFT code. These values leave out spin–orbit coupling, which narrows the ground state's gap by 0.08 eV.", "As the Fermi level rises through the gap, the defect's charge goes from 0 to −1, then −2. (0/−1) lies 0.60 eV above the valence-band top and 1.42 eV below the conduction-band bottom. (−1/−2) lies 1.36 eV above the valence-band top and 0.65 eV below the conduction-band bottom. No positive state was found to be stable in the gap (though the crossing (+1/0) lies only 0.12 eV inside the valence band).", "Counting from the valence-band top, the study from r²SCAN+rVV10's energies, in the same gap, has (+1/0) at 0.43 eV; (0/−1) at 0.87 eV; (−1/−2) at 1.68 eV.", "At a charge of −1, with four unpaired electrons and 78% of the atoms' spin on one Co, it has 4 Se at 2.31 to 2.41 Å, where Sn had 4 Se at 2.49 to 2.57 Å. At a charge of −2, with three unpaired electrons and 93% of the atoms' spin on one Co, it has 4 Se at 2.38 to 2.47 Å, where Sn had 4 Se at 2.49 to 2.57 Å. At a charge of 0, with one unpaired electron and 72% of the atoms' spin on one Co, it has 4 Se at 2.21 to 2.32 Å, where Sn had 4 Se at 2.49 to 2.57 Å, and lies 0.3 Å off the site.", "In r²SCAN another spin lay about as low at a charge of 0. The hybrid may not have been run with that spin, so such a charge may be more stable than it seems here."]}, "run_times": {"this_property": ["Our DFT code, r²SCAN single point, 2 runs (56 atoms): 22 s (6 k-points) and 2.6 min (24 k-points) on 16 vCPUs.", "Our DFT code, r²SCAN single point with band energies, 3 runs (56 atoms, 6 k-points): from 2.4 min (bands at 27 k-points) to 6.4 min (bands at 14 k-points) on 16 vCPUs (Intel Xeon), summing to 13 min.", "Our DFT code, HSE06 single point with band energies (56 atoms, 4 k-points, bands at 1 k-point): 24 min on 32 vCPUs (Intel Xeon).", "Our DFT code, r²SCAN single point with band energies (56 atoms, 18 k-points, bands at 4 k-points): 55 s on 16 vCPUs (AMD EPYC).", "Our DFT code, r²SCAN DFPT Γ-point phonons, permittivity and Born charges with their ground state (56 atoms, 12 k-points, 24-point k-mesh for the density and further k-points of its own for the field's response): 31 min on 16 vCPUs (AMD EPYC).", "pydefect, finite-size charge corrections, 35 runs: 2 to 3 s each on 4 vCPUs, summing to 86 s.", "Its runs, timed or not, include those on the perfect crystal, and the semilocal search for the defect's structures."]}}